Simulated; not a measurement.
{"formula": "W3Se2S4", "space_group": "P-6m2", "property": "band gap under pressure", "method": {"name": "r²SCAN+rVV10, from cells of slightly less and more volume with the shape and atoms relaxed, at 0 K", "program": "dft", "known_error": "In our tests of r²SCAN on nine mostly stiff crystals without moments, the gap's dE/d ln V was on average 1.0 eV from the measured one and its dE/dP 7 meV per GPa, though a soft crystal's error per GPa can be many times that."}, "notes": ["Its molecules, chains or layers are only weakly bound to one another, so the modulus, and any slope per GPa, is rough.", "The slopes leave out spin–orbit coupling, which can change them.", "The remaining notes are on the crystal's structure and ground state.", "With spin–orbit coupling a gap in r²SCAN+rVV10 is usually too narrow, so it needn't be nearer the real one than the gap without."], "caution": "Some of these results are doubtful; see the notes after them.", "values": {"gap_slope_with_pressure_meV_per_GPa": null, "gap_slope_with_log_volume_eV": null, "least_direct_gap_slope_with_log_volume_eV": -1.74, "hydrostatic_bulk_modulus_GPa": 36.0}, "structure": {"cell": {"a": 3.21, "c": 19.665}, "sites": [["W", "1a", 0, 0, 0], ["W", "2h", "1/3", "2/3", 0.3271], ["Se", "2h", "1/3", "2/3", 0.0864], ["S", "2g", 0, 0, 0.2483], ["S", "2g", 0, 0, 0.4058]], "relaxed_in": "r²SCAN+rVV10", "starting_structure": "a calculated one from the Alexandria database"}, "ground_state": {"method": "r²SCAN+rVV10", "program": "dft", "energy_above_hull_meV_per_atom": 20, "band_gap_eV": 1.06, "band_gap_with_spin_orbit_eV": 0.85, "magnetic_order": "none"}, "notes_on_the_results": {"notes": ["With 2% less and more volume (steps of 0.02 in ln V), and the shape and atoms relaxed, the pressure changes by +0.84 and −0.60 GPa, which is a bulk modulus of 36.0 GPa. Each 1% of volume changes a by 0.11% and c by 0.79%.", "The r²SCAN+rVV10 gap changes by −22 meV when squeezed and by +5 meV when stretched. Those make no single slope, as the top of the valence bands moves to another k-point when stretched. The squeezed side alone gives a dE/d ln V of 1.10 eV and the stretched side 0.25, and neither counts as a result.", "The least direct gap changes by +35 meV when squeezed and by −35 meV when stretched, so its dE/d ln V is −1.74 eV and its dE/dP is 48.3 meV per GPa.", "A small strain leads to a lower energy, so the structure may be unstable, and these results are for it with its symmetry kept.", "The remaining notes are on the crystal's structure and ground state.", "At its size, the gap in r²SCAN+rVV10 is typically 20 to 40% too narrow, by our tests, and can be under half the real one."]}, "run_times": {"this_property": ["r²SCAN+rVV10 relaxation in a fixed cell, 7 runs (9 atoms, 288 k-points): from 9 s (1 step) to 21 s (6 steps) on 16 vCPUs (AMD EPYC), summing to 98 s.", "r²SCAN+rVV10 single point with band energies, 3 runs (9 atoms, 98 k-points, bands at 32 k-points): 16 to 17 s each on 4 vCPUs (AMD EPYC), summing to 50 s.", "Together these used 29 vCPU-minutes."]}}